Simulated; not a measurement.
{"formula": "BaMg2PtAl", "space_group": "P4/mmm", "property": "Bader charges", "method": {"name": "r²SCAN, with Bader's analysis of the density", "program": "our DFT code", "known_error": "In our tests on over 100 crystals, our DFT code's and VASP's mean charges of an element differed by 0.01 e in the median, and by about 0.3 e at most, in perchlorates, where our DFT code's match a calculation with all the electrons."}, "notes": ["A Bader charge is not an oxidation state: in a salt it's usually smaller, and in an alloy it also counts how the atoms share the space.", "Our own script averages the atoms' charges, and gives any maximum of the density on a bond between two like atoms of a non-metal or metalloid to those atoms.", "Electrons between the atoms, as in an electride, count as an atom's unless the density has a maximum there.", "The values leave out spin–orbit coupling.", "The remaining notes are on the crystal's structure and ground state.", "r²SCAN can give a metal moments that are too large, or that the real one lacks, and can choose the wrong order."], "structure": {"cell": {"a": 5.134, "c": 4.855}, "sites": [["Ba", "1a", 0, 0, 0], ["Mg", "2e", 0, 0.5, 0.5], ["Pt", "1d", 0.5, 0.5, 0.5], ["Al", "1c", 0.5, 0.5, 0]], "relaxed_in": "r²SCAN", "starting_structure": "a calculated one from the Alexandria database"}, "values": {"mean_charges_e": {"Ba": 0.93, "Mg": 1.31, "Pt": -4.67, "Al": 1.12}, "mean_basin_volumes_Å3": {"Ba": 31.8, "Mg": 10.3, "Pt": 58.2, "Al": 17.2}}, "ground_state": {"method": "r²SCAN", "program": "our DFT code", "energy_above_hull_meV_per_atom": 52, "magnetic_order": "ferromagnetic"}, "run_times": {"this_property": ["Our DFT code, r²SCAN single point with Bader charges (5 atoms, 768 k-points, spin-polarised): 52 s on 4 vCPUs (AMD EPYC)."]}}